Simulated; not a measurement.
{"formula": "ZrNb4Mo5", "space_group": "P4/mmm", "property": "Bader charges", "method": {"name": "r²SCAN, with Bader's analysis of the density", "program": "our DFT code", "known_error": "In our tests on over 100 crystals, our DFT code's and VASP's mean charges of an element differed by 0.01 e in the median, and by about 0.3 e at most, in perchlorates, where our DFT code's match a calculation with all the electrons."}, "notes": ["Sites are numbered by element in the order of the structure's list, and are given only where an element's atoms differ by 0.05 e or more.", "A Bader charge is not an oxidation state: in a salt it's usually smaller, and in an alloy it also counts how the atoms share the space.", "Our own script averages the atoms' charges, and gives any maximum of the density on a bond between two like atoms of a non-metal or metalloid to those atoms.", "Electrons between the atoms, as in an electride, count as an atom's unless the density has a maximum there."], "values": {"mean_charges_e": {"Zr": 1.06, "Nb": 0.57, "Mo": -0.66}, "charges_of_unlike_sites_e": {"Mo1": -0.57, "Mo2": -0.83, "Mo3": -0.55}, "mean_basin_volumes_Å3": {"Zr": 14.6, "Nb": 15.2, "Mo": 19.0}}, "structure": {"cell": {"a": 3.236, "c": 16.258}, "sites": [["Zr", "1a", 0, 0, 0], ["Nb", "2g", 0, 0, 0.2035], ["Nb", "2g", 0, 0, 0.4015], ["Mo", "1d", 0.5, 0.5, 0.5], ["Mo", "2h", 0.5, 0.5, 0.1079], ["Mo", "2h", 0.5, 0.5, 0.3033]], "relaxed_in": "r²SCAN", "starting_structure": "a calculated one from the Alexandria database"}, "ground_state": {"method": "r²SCAN", "program": "our DFT code", "energy_above_hull_meV_per_atom": 47, "magnetic_order": "none"}, "run_times": {"this_property": ["Our DFT code, r²SCAN single point with Bader charges (10 atoms, 484 k-points): 28 s on 4 vCPUs (AMD EPYC)."]}}